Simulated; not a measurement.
{"formula": "PbWO3(SeO3)", "space_group": "P-1", "property": "band gap under pressure", "method": {"name": "r²SCAN, from cells of slightly less and more volume with the shape and atoms relaxed, at 0 K", "program": "dft", "known_error": "In our tests of r²SCAN on nine mostly stiff crystals without moments, the gap's dE/d ln V was on average 1.0 eV from the measured one and its dE/dP 7 meV per GPa, though a soft crystal's error per GPa can be many times that."}, "notes": ["The slopes leave out spin–orbit coupling, which can change them.", "The remaining notes are on the crystal's structure and ground state.", "The gap in r²SCAN is typically 20 to 30% too narrow, by our tests.", "With spin–orbit coupling a gap in r²SCAN is usually too narrow, so it needn't be nearer the real one than the gap without."], "caution": "The crystal's structure or ground state is in some doubt; see the notes after the results.", "structure": {"cell": {"a": 6.908, "b": 7.243, "c": 10.977, "alpha": 80.39, "beta": 79.71, "gamma": 90.06}, "sites": [["Pb", "2i", 0.1748, 0.2087, 0.1505], ["Pb", "2i", 0.2547, 0.3608, 0.4852], ["W", "2i", 0.3303, 0.0475, 0.7979], ["W", "2i", 0.3319, 0.5451, 0.8006], ["Se", "2i", 0.1143, 0.6915, 0.2189], ["Se", "2i", 0.2092, 0.8579, 0.534], ["O", "2i", 0.0174, 0.1103, 0.8047], ["O", "2i", 0.0242, 0.4784, 0.8207], ["O", "2i", 0.0302, 0.1752, 0.3938], ["O", "2i", 0.0685, 0.6314, 0.3788], ["O", "2i", 0.2344, 0.7886, 0.8221], ["O", "2i", 0.2934, 0.0305, 0.6056], ["O", "2i", 0.2994, 0.059, 0.9567], ["O", "2i", 0.3121, 0.6571, 0.6006], ["O", "2i", 0.3223, 0.4532, 0.9573], ["O", "2i", 0.3565, 0.3139, 0.732], ["O", "2i", 0.4134, 0.3891, 0.2455], ["O", "2i", 0.4182, 0.9964, 0.2383]], "relaxed_in": "r²SCAN", "starting_structure": "a calculated one from the Materials Cloud three-dimensional crystals database, as copied in the data set Massive Atomic Diversity"}, "values": {"gap_slope_with_pressure_meV_per_GPa": -80.5, "gap_slope_with_log_volume_eV": 3.9, "least_direct_gap_slope_with_log_volume_eV": 4.1, "hydrostatic_bulk_modulus_GPa": 48.4}, "ground_state": {"method": "r²SCAN", "program": "dft", "energy_above_hull_meV_per_atom": 0, "band_gap_eV": 3.0, "band_gap_with_spin_orbit_eV": 2.88, "magnetic_order": "none"}, "notes_on_the_results": {"notes": ["With 2% less and more volume (steps of 0.02 in ln V), and the shape and atoms relaxed, the pressure changes by +1.03 and −0.90 GPa, which is a bulk modulus of 48.4 GPa. Each 1% of volume changes a by 0.38%, b by 0.06% and c by 0.55%, and the angles too.", "The r²SCAN gap changes by −77 meV when squeezed and by +79 meV when stretched, so dE/d ln V is 3.90 eV and dE/dP is −80.5 meV per GPa.", "The least direct gap changes by −83 meV when squeezed and by +81 meV when stretched, so its dE/d ln V is 4.10 eV and its dE/dP is −84.6 meV per GPa.", "The remaining notes are on the crystal's structure and ground state.", "The ground state's band edges weren't searched for again with spin–orbit coupling, so its gap with that may be too wide."]}, "run_times": {"this_property": ["r²SCAN relaxation in a fixed cell, 11 runs (36 atoms, 80 k-points): from 36 s (4 steps) to 2.9 min (8 steps) on 16 vCPUs, summing to 18 min.", "r²SCAN single point with band energies, 3 runs (36 atoms, 24 k-points): from 48 s (bands at 38 k-points) to 75 s (bands at 62 k-points) on 16 vCPUs (Intel Xeon), summing to 2.9 min.", "Together these used 5.4 vCPU-hours."]}}